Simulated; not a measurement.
{"formula": "Mg8RhAg2", "space_group": "C2/m", "property": "optical response and colour of a metal", "method": {"name": "r²SCAN", "program": "dft", "known_error": "In our tests on 21 metals, its reflectance near 633 nm missed the measured one by 4 percentage points in the median, but by 19 to 28 in copper, TiN and AuAl₂, and in an earlier test by 38 in VN."}, "notes": ["The spectrum is that of independent particles, without local fields or spin–orbit coupling. The free electrons' damping isn't calculated, but taken as 0.1 eV. The transitions between bands are smeared by 0.1 eV, and their lifetimes, which would smooth peaks and dips, are left out.", "A reflectance is a flat surface's at normal incidence, and the colour is that of its mirror reflection in daylight. They and ε are means over polarisations. The film is free-standing and has that mean ε, and the sunlight is AM1.5G. The sphere is far smaller than the wavelength, and a value for a range is a mean over photon energy. The dip is the lowest clear local minimum from 390 to 750 nm, and its place is only rough.", "The lowest plasmon is taken as the first energy at which ε₁ rises through zero with an ε₂ under 2, or under 5 if that zero is sharp. The strongest peak of energy loss can lie far higher. Over 8 eV ε₁ often grazes zero, so the plasmon can be many eV wide, and another zero could have counted. Its energy hasn't been tested against measurement."], "structure": {"cell": {"a": 15.001, "b": 4.631, "c": 6.623, "beta": 112.15}, "sites": [["Mg", "4i", 0.1057, 0, 0.426], ["Mg", "4i", 0.1602, 0, 0.9223], ["Mg", "4i", 0.3229, 0, 0.7654], ["Mg", "4i", 0.4785, 0, 0.2186], ["Rh", "2a", 0, 0, 0], ["Ag", "4i", 0.3128, 0, 0.3287]], "relaxed_in": "r²SCAN", "starting_structure": "a calculated one from the Alexandria database"}, "values": {"unscreened_plasma_energy_of_free_electrons_eV": 5.83, "least_unscreened_plasma_energy_over_polarisations_eV": 5.01, "polarisation_of_plasmon_and_onset": "in the direction in which the crystal conducts best", "lowest_plasmon_eV": 10.49, "interband_onset_eV": null, "reflectance_percent": {"450 nm": 70, "550 nm": 71, "633 nm": 65, "650 nm": 64}, "permittivity_at_633_nm": {"ε1": -9.5, "ε2": 18}, "dip_in_reflectance": {"wavelength_nm": 650, "reflectance_percent": 64}, "interband_ε2": {"0.5 eV": 95, "0.75 eV": 54, "1 eV": 37, "1.25 eV": 22, "1.5 eV": 16, "2 eV": 18, "3 eV": 8.0, "5 eV": 2.3}, "plasmonic_quality_−ε1/ε2_at_633_nm": 0.54, "colour_CIELAB": {"L*": 87, "a*": -3, "b*": -1, "C*": 4}, "sunlight_absorbed_by_an_opaque_piece_percent": 24, "daylight_through_a_10_nm_film_percent": 22, "width_of_hyperbolic_range_eV": 0.0, "absorption_of_a_small_sphere_in_water_um2_per_um3": {"400 to 700 nm": 15, "700 to 1350 nm": 3.7}, "mean_interband_ε2_from_800_to_2500_nm": 40}, "ground_state": {"method": "r²SCAN", "program": "dft", "energy_above_hull_meV_per_atom": 40, "magnetic_order": "none"}, "notes_on_the_results": {"notes": ["The free electrons' plasma energy is 5.83 eV (6.4 at 6° from c, 6.0 along b and 5.0 nearly perpendicular to the bc plane). The plasmon is given for light polarised in the direction in which the crystal conducts best. With the transitions between bands, the lowest plasmon lies at 10.49 eV, where that polarisation's ε₁ rises through zero and ε₂, with the free electrons' part, is 0.81.", "Up to 8 eV, the mean ε₂ of the transitions between bands has a local peak of 19 at 2.1 eV. For light polarised in the direction in which the crystal conducts best, the ε₂ of the transitions between bands is already over 1 at 0.3 eV, the lowest energy that is looked at, so no onset is given. A clear window, in which it stays under 1 just above the plasmon, is looked for only where the plasmon lies under 5 eV.", "At 633 nm, by axis, ε is −18 + 15i at 10° from a, −5.8 + 17i along b and −4.8 + 21i nearly perpendicular to the ab plane. Depending on the polarisation, the reflectance runs from 59 to 76%, a contrast of 17 points.", "The absorption of a small sphere of it in water has no strong, clear peak between 0.5 and 5 eV, but rises to 224 μm² per μm³ by 5 eV. The sphere's plasmon needs ε₁ near −3.5 and a small ε₂."]}, "run_times": {"this_property": ["r²SCAN single point with independent-particle optics (11 atoms, 315 k-points, 137 bands, k·p interpolation between the k-points): 44 s on 16 vCPUs (AMD EPYC)."]}}